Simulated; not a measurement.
{"formula": "Y5CuPb3", "space_group": "P6_3/mcm", "property": "optical response and colour of a metal", "method": {"name": "r²SCAN", "program": "dft", "known_error": "In our tests on 21 metals, its reflectance near 633 nm missed the measured one by 4 percentage points in the median, but by 19 to 28 in copper, TiN and AuAl₂, and in an earlier test by 38 in VN."}, "notes": ["The spectrum is that of independent particles, without local fields or spin–orbit coupling. The free electrons' damping isn't calculated, but taken as 0.1 eV. The transitions between bands are smeared by 0.1 eV, and their lifetimes, which would smooth peaks and dips, are left out.", "A reflectance is a flat surface's at normal incidence, and the colour is that of its mirror reflection in daylight. They and ε are means over polarisations. The film is free-standing and has that mean ε, and the sunlight is AM1.5G. The sphere is far smaller than the wavelength, and a value for a range is a mean over photon energy.", "The lowest plasmon is taken as the first energy at which ε₁ rises through zero with an ε₂ under 2, or under 5 if that zero is sharp. The strongest peak of energy loss can lie far higher. Over 8 eV ε₁ often grazes zero, so the plasmon can be many eV wide, and another zero could have counted. Its energy hasn't been tested against measurement."], "values": {"unscreened_plasma_energy_of_free_electrons_eV": 2.19, "least_unscreened_plasma_energy_over_polarisations_eV": 1.64, "polarisation_of_plasmon_and_onset": "along c", "lowest_plasmon_eV": 13.37, "interband_onset_eV": null, "reflectance_percent": {"450 nm": 50, "550 nm": 49, "633 nm": 49, "650 nm": 50}, "permittivity_at_633_nm": {"ε1": 2.6, "ε2": 17}, "interband_ε2": {"0.5 eV": 37, "0.75 eV": 24, "1 eV": 24, "1.25 eV": 19, "1.5 eV": 19, "2 eV": 16, "3 eV": 10, "5 eV": 9.8}, "colour_CIELAB": {"L*": 75, "a*": 0, "b*": -1, "C*": 1}, "sunlight_absorbed_by_an_opaque_piece_percent": 50, "daylight_through_a_10_nm_film_percent": 27, "width_of_hyperbolic_range_eV": 0.0, "absorption_of_a_small_sphere_in_water_um2_per_um3": {"400 to 700 nm": 16, "700 to 1350 nm": 5.4}, "mean_interband_ε2_from_800_to_2500_nm": 23}, "structure": {"cell": {"a": 9.158, "c": 6.71}, "sites": [["Y", "4d", "1/3", "2/3", 0], ["Y", "6g", 0.2519, 0, 0.25], ["Cu", "2b", 0, 0, 0], ["Pb", "6g", 0.6102, 0, 0.25]], "relaxed_in": "r²SCAN", "starting_structure": "a calculated one from the Materials Project"}, "ground_state": {"method": "r²SCAN", "program": "dft", "energy_above_hull_meV_per_atom": 22, "magnetic_order": "none"}, "notes_on_the_results": {"notes": ["The free electrons' plasma energy is 2.19 eV (1.6 across c and 3.0 along c). The plasmon is given for light polarised along c, where the crystal conducts best. That polarisation's ε₁ first rises through zero at 0.79 eV, but with an ε₂ of 14 that is too damped to count as a plasmon. The lowest zero that is sharp, or has little loss, is the plasmon at 13.37 eV.", "Up to 8 eV, the mean ε₂ of the transitions between bands has a local peak of 12 at 4.6 eV. For light polarised along c, the ε₂ of the transitions between bands is already over 1 at 0.3 eV, the lowest energy that is looked at, so no onset is given. A clear window, in which it stays under 1 just above the plasmon, is looked for only where the plasmon lies under 5 eV.", "At 633 nm, by axis, ε is 4.0 + 17i across c and −0.16 + 18i along c. Depending on the polarisation, it reflects 47% across c and 52% along c, a contrast of 5 points.", "The absorption of a small sphere of it in water has no strong, clear peak between 0.5 and 5 eV, but rises to 55 μm² per μm³ by 5 eV. The sphere's plasmon needs ε₁ near −3.5 and a small ε₂.", "From 4.12 eV to 4.64 eV, ε₁ is negative for one polarisation and positive for another, and that is the widest of several such stretches. But to count as hyperbolic it has to be larger in size than ε₂ in both, and no such range is 0.05 eV wide. Within that stretch it comes nearest at 4.27 eV, where ε is 1.4 + 11i across c and −1.3 + 10i along c."]}, "run_times": {"this_property": ["r²SCAN single point with independent-particle optics (18 atoms, 175 k-points, 301 bands, k·p interpolation between the k-points): 3.6 min on 4 vCPUs (AMD EPYC)."]}}